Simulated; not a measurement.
{"formula": "NaAgV2O4F4", "space_group": "P2/c", "property": "electric field gradients and quadrupole couplings", "method": {"name": "r²SCAN", "program": "dft", "known_error": "In our tests on 74 crystals, 83 quadrupole couplings of various elements lay typically 10% from the measured ones, and within 25% four times in five, though small ones can be far off."}, "notes": ["The gradients are for atoms at rest. Vzz is the tensor's principal value of largest size. A coupling is the size of eQVzz/h, for the isotope's tabulated quadrupole moment Q (Stone, IAEA, INDC(NDS)-0833, 2021). A site's number counts its element's sites in the structure's order.", "The remaining notes are on the crystal's structure and ground state.", "r²SCAN puts Cu's and Ag's filled d levels too high, so such a compound's gap is typically 0.8 to 1.5 eV too narrow, and can close."], "caution": "Some of these results are doubtful; see the notes after them.", "structure": {"cell": {"a": 10.233, "b": 5.845, "c": 4.943, "beta": 88.66}, "sites": [["Na", "2e", 0, 0.1749, 0.25], ["Ag", "2f", 0.5, 0.1764, 0.25], ["V", "4g", 0.263, 0.3395, 0.7542], ["O", "4g", 0.3369, 0.4037, 0.063], ["O", "4g", 0.3609, 0.1503, 0.6248], ["F", "4g", 0.1319, 0.1496, 0.8796], ["F", "4g", 0.1411, 0.3945, 0.4647]], "relaxed_in": "r²SCAN", "starting_structure": "a measured one from the Crystallography Open Database"}, "values": {"sites": {"Na": {"Vzz_1e21_V_per_m2": 0.56, "asymmetry": 0.79, "Vzz_axis": "along b", "isotope": "23Na", "quadrupole_coupling_size_MHz": 1.4, "highest_NQR_line_MHz": 0.769}, "Ag": {"Vzz_1e21_V_per_m2": -2.86, "asymmetry": 0.27}, "V": {"Vzz_1e21_V_per_m2": -1.89, "asymmetry": 0.78, "isotope": "51V", "quadrupole_coupling_size_MHz": 2.38, "highest_NQR_line_MHz": 0.476}, "O1": {"Vzz_1e21_V_per_m2": -2.07, "asymmetry": 0.35, "isotope": "17O", "quadrupole_coupling_size_MHz": 1.28, "highest_NQR_line_MHz": 0.375}, "O2": {"Vzz_1e21_V_per_m2": 2.04, "asymmetry": 0.85, "isotope": "17O", "quadrupole_coupling_size_MHz": 1.26, "highest_NQR_line_MHz": 0.342}, "F1": {"Vzz_1e21_V_per_m2": 9.01, "asymmetry": 0.2}, "F2": {"Vzz_1e21_V_per_m2": 6.66, "asymmetry": 0.56}}}, "ground_state": {"method": "r²SCAN", "program": "dft", "energy_above_hull_meV_per_atom": 0, "magnetic_order": "none"}, "notes_on_the_results": {"notes": ["Where the asymmetry is near 1, Vzz's sign and axis say little."]}, "run_times": {"this_property": ["r²SCAN single point with electric field gradients (24 atoms, 140 k-points): 13 s on 16 vCPUs (AMD EPYC)."]}}